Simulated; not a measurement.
{"formula": "RbPaF6", "space_group": "Cmme", "property": "band gap under pressure", "method": {"name": "r²SCAN+rVV10, from cells of slightly less and more volume with the shape and atoms relaxed, at 0 K", "program": "dft", "known_error": "In our tests of r²SCAN on nine mostly stiff crystals without moments, the gap's dE/d ln V was on average 1.0 eV from the measured one and its dE/dP 7 meV per GPa, though a soft crystal's error per GPa can be many times that."}, "notes": ["Its molecules, chains or layers are only weakly bound to one another, so the modulus, and any slope per GPa, is rough.", "The slopes leave out spin–orbit coupling, which can change them.", "The remaining notes are on the crystal's structure and ground state.", "Few compounds of Pa have been made, so a missing competing phase is likelier than usual.", "Where empty 5f levels set the gap, that in r²SCAN+rVV10 can be far narrower than a hybrid functional's, and we haven't tested it against measurement.", "With spin–orbit coupling a gap in r²SCAN+rVV10 is usually too narrow, so it needn't be nearer the real one than the gap without."], "caution": "Some of these results are doubtful; see the notes after them.", "values": {"gap_slope_with_pressure_meV_per_GPa": -33.1, "gap_slope_with_log_volume_eV": 0.35, "least_direct_gap_slope_with_log_volume_eV": 0.33, "hydrostatic_bulk_modulus_GPa": 10.6}, "structure": {"cell": {"a": 7.912, "b": 10.804, "c": 6.902}, "sites": [["Rb", "4g", 0, 0.25, 0.4826], ["Pa", "4e", 0.25, 0.25, 0], ["F", "8m", 0, 0.1406, 0.0379], ["F", "16o", 0.2239, 0.1341, 0.7552]], "relaxed_in": "r²SCAN+rVV10", "starting_structure": "a calculated one from the Materials Project"}, "ground_state": {"method": "r²SCAN+rVV10", "program": "dft", "energy_above_hull_meV_per_atom": 123, "band_gap_eV": 4.59, "band_gap_with_spin_orbit_eV": 4.41, "magnetic_order": "none"}, "notes_on_the_results": {"notes": ["With 2% less and more volume (steps of 0.02 in ln V), and the shape and atoms relaxed, the pressure changes by +0.24 and −0.19 GPa, which is a bulk modulus of 10.6 GPa. Each 1% of volume changes a by 0.10%, b by 0.71% and c by 0.18%.", "The r²SCAN+rVV10 gap changes by −8 meV when squeezed and by +6 meV when stretched, so dE/d ln V is 0.35 eV and dE/dP is −33.1 meV per GPa.", "The least direct gap changes by −7 meV when squeezed and by +6 meV when stretched, so its dE/d ln V is 0.33 eV and its dE/dP is −31.2 meV per GPa.", "A small strain leads to a lower energy, so the structure may be unstable, and these results are for it with its symmetry kept.", "A slope of under 1 eV in the volume is within the method's error, so even its sign is unsure.", "The remaining notes are on the crystal's structure and ground state.", "The crystal lies 123 meV per atom above another structure of this formula, one from our own calculations in space group Cmme too but with its atoms arranged differently."]}, "run_times": {"this_property": ["r²SCAN+rVV10 relaxation in a fixed cell, 6 runs (16 atoms, 144 k-points): from 11 s (1 step) to 20 s (5 steps) on 16 vCPUs (AMD EPYC), summing to 88 s.", "r²SCAN+rVV10 single point with band energies, 3 runs (16 atoms, 36 k-points, bands at 40 k-points): 7 to 9 s each on 16 vCPUs, summing to 23 s.", "Together these used 30 vCPU-minutes."]}}